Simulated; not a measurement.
{"formula": "Ba5B4O10F2", "space_group": "C2/c", "property": "lattice thermal conductivity", "of": {"temperature_K": 300}, "method": {"name": "the phonons' Boltzmann equation with three-phonon, four-phonon and isotope scattering, and wave-like tunnelling between branches, on forces from r²SCAN", "program": "The DFT code, and phono3py 4.13, with our own scripts for the force constants, the four-phonon rates and the isotopes' scattering", "known_error": "In our test of r²SCAN near 300 K on 7 crystals with such strongly damped phonons, it was typically a factor of 1.4 from the measured value, and mostly too low. Our first tests had four-phonon rates from the quartic constants alone. With this record's method, on r²SCAN's or r²SCAN+rVV10's forces from the DFT code, 68 crystals' conductivities near 300 K lay a median of 12% above their measured values, and missed them by a factor of 1.3 on average. Most of those have no molecular ion."}, "notes": ["The conductivity is a mean over directions, for the perfect lattice as it is at 0 K, whether or not that survives to this temperature.", "The force constants were fitted to the forces in 70 randomly displaced supercells, with Born charges found by perturbation theory with r²SCAN.", "The strongest bonds set the cubic forces' share, which says little of a loosely held atom.", "The carriers' medians are weighted by the heat that each mode carries, and that of the free path needn't be the product of the other two. These medians follow whichever modes still carry the heat, so more scattering can raise them.", "Branches are counted from the lowest at each wavevector.", "The phonons' mesh has 90 wavevectors, and a listed mode's share of the heat is that of all its equivalent wavevectors together. The modes nearest Γ also stand for the longer waves that the mesh misses, so their shares, and those of the lowest frequencies, depend on the mesh.", "Tunnelling between branches is in the conductivity, and is left out of the shares of the heat and of the medians.", "An element's sites are numbered in the order in which the structure lists them.", "Wavevectors q are in the reciprocal axes of the conventional cell.", "The remaining notes are on the crystal's structure and ground state.", "The gap in r²SCAN is typically 20 to 30% too narrow, by our tests."], "caution": "Some of these results are doubtful; see the notes after them.", "structure": {"cell": {"a": 20.719, "b": 7.129, "c": 8.594, "beta": 95.05}, "sites": [["Ba", "4e", 0, 0.0537, 0.25], ["Ba", "8f", 0.0851, 0.3838, 0.607], ["Ba", "8f", 0.1998, 0.1127, 0.3065], ["B", "8f", 0.0943, 0.1828, 0.994], ["B", "8f", 0.1882, 0.3685, 0.9155], ["O", "8f", 0.0417, 0.2681, 0.9186], ["O", "8f", 0.0958, -0.0008, 0.54], ["O", "8f", 0.1503, 0.2983, 0.0346], ["O", "8f", 0.187, 0.2637, 0.7833], ["O", "8f", 0.2204, 0.469, 0.4414], ["F", "8f", 0.0805, 0.3235, 0.3033]], "relaxed_in": "r²SCAN", "starting_structure": "a measured one from the Crystallography Open Database"}, "values": {"conductivity_W_per_m_K": 0.79, "conductivity_by_axis_W_per_m_K": null, "isotopically_pure_conductivity_W_per_m_K": 0.8, "conductivity_in_100_nm_grains_W_per_m_K": 0.74, "frequency_below_which_heat_is_carried_in_100_nm_grains_cm-1": {"50%": 37, "90%": 164}, "percent_of_heat_by_the_lowest_three_branches_in_100_nm_grains": 58, "lattice_thermal_diffusivity_mm2_per_s": 0.4, "isochoric_heat_capacity_MJ_per_m3_K": 1.96, "heat_carriers": {"median_free_path_nm": 7.8, "median_speed_km_per_s": 2.0, "median_lifetime_ps": 4.0, "percent_of_heat_capacity_that_carries_half_the_heat": 0.49}, "frequency_below_which_heat_is_carried_cm-1": {"50%": 36, "90%": 144}, "percent_of_heat_by_frequency_cm-1": {"0 to 25": 22, "25 to 50": 46, "50 to 75": 12, "75 to 100": 5, "100 to 125": 3, "125 to 150": 1, "150 to 175": 1, "175 to 200": 1, "200 to 225": 1, "225 to 250": 1, "over 250": 5}, "percent_of_heat_by_branch": {"1": 21, "2": 30, "3": 11, "4": 11, "5": 1, "6": 1, "7 to 126": 26}, "modes_that_carry_the_most_heat": [{"branch": 3, "at": "q = (1/3, 0, 0)", "equivalent_wavevectors": 2, "frequency_cm-1": 23, "speed_km_per_s": 4.2, "lifetime_ps": 16, "percent_of_heat": 8.0}, {"branch": 4, "at": "q = (0, 1/5, 0)", "equivalent_wavevectors": 2, "frequency_cm-1": 46, "speed_km_per_s": 4.4, "lifetime_ps": 4.5, "percent_of_heat": 5.6}, {"branch": 2, "at": "q = (1/3, 0, 0)", "equivalent_wavevectors": 2, "frequency_cm-1": 14, "speed_km_per_s": 2.5, "lifetime_ps": 26, "percent_of_heat": 4.5}, {"branch": 2, "at": "q = (1/3, 1/5, 0)", "equivalent_wavevectors": 4, "frequency_cm-1": 25, "speed_km_per_s": 2.1, "lifetime_ps": 8.6, "percent_of_heat": 4.2}, {"branch": 1, "at": "q = (0, 0, 1/3)", "equivalent_wavevectors": 2, "frequency_cm-1": 30, "speed_km_per_s": 2.3, "lifetime_ps": 8.5, "percent_of_heat": 4.0}, {"branch": 1, "at": "q = (1/3, 0, −1/3)", "equivalent_wavevectors": 2, "frequency_cm-1": 32, "speed_km_per_s": 2.2, "lifetime_ps": 8.3, "percent_of_heat": 3.2}, {"branch": 2, "at": "q = (1/3, 0, −1/3)", "equivalent_wavevectors": 2, "frequency_cm-1": 33, "speed_km_per_s": 2.4, "lifetime_ps": 6.5, "percent_of_heat": 3.1}, {"branch": 2, "at": "q = (0, 1/5, 0)", "equivalent_wavevectors": 2, "frequency_cm-1": 22, "speed_km_per_s": 2.1, "lifetime_ps": 11, "percent_of_heat": 3.0}], "heat_capacity_weighted_anharmonic_linewidth_percent_of_frequency": 5.4, "cubic_forces_at_classical_thermal_displacements_percent_of_harmonic": 15, "four_phonon_percent_of_heat_carrying_phonons_scattering": 12, "tunnelling_percent_of_conductivity": 47}, "ground_state": {"method": "r²SCAN", "program": "dft", "energy_above_hull_meV_per_atom": 0, "magnetic_order": "none"}, "notes_on_the_results": {"notes": ["The isotopes' scattering is by Tamura's formula, with each atom's density of modes from our own sum over 7,936 wavevectors, in place of phono3py's widths.", "The four-phonon rates are our own sum of the golden rule. Beside the quartic constants, their amplitude has the cubic ones in second order, which cancel much of the quartic term where stiff bonds swing.", "Resonances, which the three-phonon rates already count, are subtracted from the four-phonon ones, and a rate that then falls below zero is set to zero.", "The values by direction aren't settled, since the mesh of phonons is too coarse for them.", "The conductivity may not be converged, since the mesh of phonons has only 90 wavevectors.", "The conductivity would be 8% higher without four-phonon scattering, and unchanged in the relaxation-time approximation.", "Our own correction for the longest sound waves, which phono3py's mesh samples poorly, gives 8% of the conductivity.", "The grains' walls are taken to scatter every phonon. The conductivity in grains includes 0.37 W/(m K) of tunnelling, which was calculated again with the walls' scattering added to the modes' widths.", "Tunnelling isn't calculated again for the mean values without four-phonon scattering and with one isotope of each element, but is held at 0.37 W/(m K).", "By the fitted force constants, the lowest optical mode at Γ is 48 cm⁻¹, with 70% of its kinetic energy on Ba (33% on Ba1 and 24% on Ba2) and 20% on O (11% on O1); and the lowest mode of the waves that double the cell, at the zone-boundary point q = (1, 0, 0), is 27 cm⁻¹, with 72% of its kinetic energy on Ba (45% on Ba3 and 20% on Ba2) and 21% on O. Under 40 cm⁻¹ the fit can be off by tens of cm⁻¹, and can hide a weak instability. A mode can be low because its atoms are heavy, so these shares needn't show which atom is held most loosely.", "At 300 K its phonons are strongly damped. Heat then also shifts their frequencies, which is left out, and can change the value by a third or more.", "A separate calculation of its harmonic spectrum, by frozen waves, found no imaginary mode at its own wavevectors."]}, "run_times": {"this_property": ["Drawing of randomly displaced supercells: 4 s on 4 vCPUs (AMD EPYC).", "r²SCAN single point, 74 runs: from 16 s (126 atoms, 2 k-points) to 67 s (210 atoms, 4 k-points) on 16 vCPUs, summing to 39 min.", "r²SCAN DFPT permittivity and Born charges with their ground state (42 atoms, 16 k-points, further k-points of its own for the field's response): 43 s on 16 vCPUs (Intel Xeon).", "phono3py and our own script, phonon Boltzmann transport with three-phonon scattering and randomly sampled four-phonon processes, after a fit of force constants to given forces (42 atoms, 90 three-phonon q-points): 27 min on 16 vCPUs (AMD EPYC).", "Together these used 18 vCPU-hours."]}}